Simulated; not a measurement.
{"what": "Modifying a surface, as before an etch: added H, on bare Nb(110)", "coverage": "24 H atoms in the cell, which is 26.1 per nm², or 2 for each (1×1) cell of the unreconstructed face", "series": "The coverage changes, through 1, 3, 4, 6, 9, 12, 18 and 24 in the cell.", "method": "Plane-wave PAW DFT in our DFT code, with a smooth cutoff centred on 570 eV, a shifted 3×4 mesh, a dipole correction, and Gaussian smearing of 0.2 eV, extrapolated to zero. Slabs and gases were relaxed in r²SCAN+rVV10. RPBE and rev-vdW-DF2 are single points on the r²SCAN+rVV10 structures and lattice, and of those only rev-vdW-DF2 has dispersion. The cell keeps the untreated lattice, so a modified layer can be strained. Energies have no zero-point, thermal or spin–orbit terms, and none is a barrier. Each slab's energy had a search for lower electronic states, spin-polarised ones included. Each gas is the lowest of a few shapes, in each functional's own lowest spin, which needn't be the measured ground state.", "starting_surface": "Nb₆₀, over 92.1 Å². The slab was cut from the bulk crystal, with 5 atomic layers. The lowest 2 are held at the bulk's places.", "search": "Basin hopping with short anneals, on the learned potentials PET-MAD-XS and PET-MAD-S (1.6), which have no spin, tried 32,295 structures, with the added atoms on the surface, in its bonds and beneath it. From the lowest, 200 more were tried on another learned potential. The lowest structures with other added elements were also tried here, first on a learned potential. The surface's own atoms could move, but none was added or lost. A structure didn't count if a molecule had come off (but for a hydride that hydrogen bonds hold), if two like added atoms had bonded, if one lay among the held atoms, or if it stood over 6 Å above the starting top. DFT calculated 20 of them and relaxed 14, with PET-MAD-S choosing the optimiser's steps. DFT ranked them without spin, apart from the few that had a search for lower states. The lowest in this cell needn't be the real surface's form, nor one that it can reach.", "known_errors": "This kind's check against measurements passed for structures, and missed for energies and levels. In r²SCAN+rVV10, 25 bond lengths of adatoms on metals, Si and Ge were off by a mean 1.3% (0.03 Å), and the commonest site was right in all 30 layers, though for I on Ni(100) the lowest structure was a rebuilt one, and not the measured overlayer. It overbound H, O, Cl and I on metals by a mean 12% of the bond to the free atom (0.41 eV in 14 cases, against a mark of 8%), and by 28% in the four with a halogen. On those 14, rev-vdW-DF2 erred by 12% and RPBE by 5%. They take the lowest calculated coverage, which can be below the measured one. In r²SCAN+rVV10, eight changes of a work function, ionisation energy or electron affinity were off by a mean 38% (0.51 eV, against a mark of 25%), and 11 of 12 measured signs were right. The largest error was 87% (2.6 eV), for O on diamond, where the search found a rebuilt layer that the real surface needn't have. Against nine measured enthalpies of reactions among main-group gases, the bare electronic energies were off by a mean 2% (0.16 eV) in r²SCAN+rVV10, 8% in RPBE, 5% in rev-vdW-DF2 and 2% in HSE06. Against four of tungsten's fluorides, which also lack spin–orbit coupling, r²SCAN+rVV10 overbound by a mean 7% (0.9 eV). Removal energies haven't been checked against measurements, and aren't etch rates. They can jump by several eV between coverages, with how well the hole heals. Of about 1,600 whose remaining atoms another calculation also reached, a fifth were over 10% lower with the rest in its lowest known form. RPBE's removal energies can be far below the others'. In one test each on Si, TiN and HfO₂, relaxing the slabs in RPBE at its own volume raised them by 1, 5 and 19% (up to 0.65 eV), which closed under a fifth of that difference. A second search, twice as hard and from another seed, ended over 0.05 eV a cell above or below the first in 3 of 78 plain overlayers, and in 33 of 76 rebuilt layers. Those 33 differed by a median 3% of the mean reaction energy (0.04 eV), and four by over 10%. On the same structures and one k-point, VASP differed from our DFT code by a mean 0.7% in both 173 reaction energies (0.01 eV) and 100 removal energies (0.03 eV). Lower structures can still have been missed. A rebuilt layer's shift of levels depends on the structure that its search ended in, which all the methods share. In 76 such layers a second search moved it by a mean 22% (0.24 eV) in r²SCAN+rVV10, and by up to 2 eV, with a change of sign. It moved 78 plain overlayers' shifts by a mean 4%, and seven of those by 0.05 to 0.5 eV.", "lowest_structure_in_r²SCAN+rVV10": "Back bonds broken in the cell: 0. Added atoms that lie beneath a neighbour: 12.", "reaction_energies_eV (negative is downhill)": [{"reaction": "1/2 H₂(g) → H(surface)", "mean_from_the_starting_surface": {"r²SCAN+rVV10": -0.82, "RPBE": -0.55, "rev-vdW-DF2": -0.67}, "methods_on_its_sign": "they agree", "mean_from_18_to_24_in_the_cell": {"r²SCAN+rVV10": -0.58, "RPBE": -0.3, "rev-vdW-DF2": -0.43}}, {"reaction": "H(g) → H(surface)", "mean_from_the_starting_surface": {"r²SCAN+rVV10": -3.15, "RPBE": -2.83, "rev-vdW-DF2": -3.1}, "methods_on_its_sign": "they agree"}], "taking_off_an_atom": {"about": "The energy to take one atom of the surface into the gas, alone or with ligands from within 5 Å. PET-MAD-S ranked up to 12 unlike atoms that have enough within that reach, mostly with only their own and the nearest others, and DFT relaxed what the easiest of those left behind. That had no further search, so each value is an upper bound on its reaction's energy in this cell. A lone atom was taken from a modified site. Bonds and moves are net changes, since a like atom can drop into the hole. Only these products were tried.", "from_this_surface": [{"leaves_as": "Nb(g)", "its_unpaired_electrons_in_r²SCAN+rVV10": 5, "energy_eV": {"r²SCAN+rVV10": 8.66, "RPBE": 7.96, "rev-vdW-DF2": 9.03}, "methods_on_the_sign": "they agree", "bonds_cut": {"Nb–H": 5, "Nb–Nb": 6}, "net_bonds_gained_by_the_rest": {"Nb–H": 1}, "atoms_tried": 2, "largest_move_of_the_rest_Å": 0.71}], "from_the_starting_surface": [{"leaves_as": "Nb(g)", "its_unpaired_electrons_in_r²SCAN+rVV10": 5, "energy_eV": {"r²SCAN+rVV10": 8.08, "RPBE": 7.62, "rev-vdW-DF2": 8.63}, "methods_on_the_sign": "they agree", "bonds_cut": {"Nb–Nb": 6}, "atoms_tried": 2, "largest_move_of_the_rest_Å": 0.13}]}, "the_modified_layer": {"about": "All in r²SCAN+rVV10, as means over each group. For the surface's own atoms, two numbers are the values before and after the modification. Bonds are judged by distance. A back bond joins two of the starting surface's atoms, other than H and terminal groups, and counts as broken once it's 25% longer or another atom has gone into it. ICOHP (more negative for a stronger covalent bond, and not a bond energy) and the bond order ICOBI come from our DFT code's own, still provisional projection, and compare only between bonds of the same elements. Bader's charges are left out where their basins are in doubt. Löwdin's depend on the projection, and show only trends.", "added_atoms": [{"atoms": "12 H, bonded to 3 Nb", "height_over_those_Å": 1.04, "Bader_charge_e": -0.58, "Löwdin_charge_e": -0.23, "H–Nb": {"length_Å": 2.028, "range_Å": [1.96, 2.09], "ICOHP_eV": -1.7, "ICOBI": 0.25}}, {"atoms": "12 H, bonded to 4 Nb, with at least one of those over 0.6 Å above it", "height_over_those_Å": 0.0, "Bader_charge_e": -0.7, "Löwdin_charge_e": -0.16, "H–Nb": {"length_Å": 1.916, "ICOHP_eV": -1.65, "ICOBI": 0.19}}], "lowest_and_highest_added_atom_over_the_starting_top_Å": [-3.82, 1.41], "mean_distance_to_the_nearest_like_added_atom_Å": {"H": 2.47}, "the_surface's_atoms": [{"atoms": "18 Nb, bonded to 1 H of the added atoms", "rise_Å": 0.12, "Bader_charge_e": [0.07, 0.26], "change_of_Löwdin_charge_e": 0.07, "back_bonds_an_atom": {"before": 8.0, "kept": 8.0}, "kept_back_bonds": {"to": "Nb", "length_Å": [2.841, 2.898], "ICOHP_eV": [-1.87, -1.75], "ICOBI": [0.464, 0.451]}}, {"atoms": "6 Nb, bonded to 2 H of the added atoms", "rise_Å": 0.02, "Bader_charge_e": [0.02, 0.28], "change_of_Löwdin_charge_e": 0.04, "back_bonds_an_atom": {"before": 8.0, "kept": 8.0}, "kept_back_bonds": {"to": "Nb", "length_Å": [2.852, 2.887], "ICOHP_eV": [-1.84, -1.7], "ICOBI": [0.446, 0.42]}}, {"atoms": "6 Nb, bonded to 4 H of the added atoms", "rise_Å": 0.36, "Bader_charge_e": [-0.1, 0.7], "change_of_Löwdin_charge_e": 0.31, "back_bonds_an_atom": {"before": 6.0, "kept": 6.0}, "kept_back_bonds": {"to": "Nb", "length_Å": [2.827, 2.879], "ICOHP_eV": [-2.13, -1.73], "ICOBI": [0.602, 0.494]}}, {"atoms": "6 Nb, bonded to 5 H of the added atoms", "rise_Å": 0.38, "Bader_charge_e": [-0.1, 0.81], "change_of_Löwdin_charge_e": 0.3, "back_bonds_an_atom": {"before": 6.0, "kept": 6.0}, "kept_back_bonds": {"to": "Nb", "length_Å": [2.827, 2.89], "ICOHP_eV": [-2.13, -1.6], "ICOBI": [0.602, 0.463]}}], "broken_back_bonds_in_the_cell": 0}, "levels_eV": {"work_function_before_and_after": {"r²SCAN+rVV10": [4.69, 4.4], "RPBE": [4.38, 4.2], "rev-vdW-DF2": [4.72, 4.56]}, "its_change": {"r²SCAN+rVV10": -0.29, "RPBE": -0.19, "rev-vdW-DF2": -0.16}}, "other_structures": {"others_that_r²SCAN+rVV10_relaxed_to_within_0.01_to_0.2_eV_a_cell": 6}, "structure": {"about": "Relaxed in r²SCAN+rVV10, in Cartesian Å, and without its 24 deepest atoms.", "cell": [[10.925, 0.0, 0.0], [-3.973, 8.427, 0.0], [0.0, 0.0, 29.0]], "added": ["H 5.71 3.31 12.63", "H 3.23 4.71 12.63", "H 8.19 1.90 12.63", "H 0.75 6.12 12.63", "H 10.68 0.50 12.63", "H -1.74 7.52 12.63", "H 6.22 6.07 12.62", "H 3.73 7.47 12.62", "H 8.70 4.66 12.62", "H 5.22 0.45 12.62", "H 0.26 3.26 12.62", "H 2.74 1.85 12.62", "H 3.77 3.54 10.86", "H 6.25 2.13 10.86", "H 1.29 4.94 10.86", "H 8.74 0.73 10.86", "H -1.20 6.35 10.86", "H 7.25 7.75 10.86", "H 3.72 7.56 7.41", "H 6.21 6.15 7.41", "H 5.21 0.53 7.41", "H 2.73 1.93 7.40", "H 8.69 4.74 7.40", "H 0.25 3.33 7.40"], "others": ["Nb 5.49 7.57 11.60", "Nb 7.97 6.17 11.60", "Nb 6.98 0.55 11.60", "Nb 4.49 1.95 11.60", "Nb -0.47 4.76 11.60", "Nb 2.01 3.36 11.60", "Nb 5.01 4.83 11.58", "Nb 2.52 6.24 11.58", "Nb 7.49 3.43 11.58", "Nb 0.04 7.64 11.58", "Nb -0.95 2.02 11.58", "Nb 1.53 0.62 11.57", "Nb 3.98 6.96 9.20", "Nb 6.46 5.56 9.20", "Nb 1.49 8.37 9.20", "Nb 8.94 4.15 9.20", "Nb 2.98 1.34 9.20", "Nb 0.50 2.75 9.20", "Nb 3.49 4.20 9.08", "Nb 5.97 2.80 9.08", "Nb 1.00 5.61 9.08", "Nb 8.45 1.39 9.08", "Nb -1.48 7.01 9.08", "Nb -3.96 8.42 9.08", "Nb 2.46 6.28 6.68", "Nb 4.95 4.88 6.68", "Nb -0.02 7.69 6.68", "Nb 7.43 3.48 6.68", "Nb 1.47 0.66 6.68", "Nb 9.91 2.07 6.68", "Nb -0.47 4.95 6.67", "Nb -2.96 6.36 6.67", "Nb 5.48 7.76 6.67", "Nb 2.01 3.55 6.67", "Nb 4.49 2.15 6.67", "Nb 6.97 0.74 6.67"]}, "run_times": ["r²SCAN+rVV10 relaxation of the starting surface in our DFT code, with other functionals' single points (60 atoms): 4,044 s on 16 vCPUs (Intel Xeon).", "r²SCAN+rVV10 relaxations of a gas in our DFT code, with other functionals' single points, 3 runs (1 to 2 atoms): 29 to 966 s each on 8 vCPUs (AMD EPYC).", "relaxations with the treatment undone, on the learned potential PET-MAD-S (1.6): 21 s on 32 vCPUs (AMD EPYC).", "r²SCAN+rVV10 relaxations of the surfaces that products leave behind, in our DFT code, with other functionals' single points, 2 runs (59 to 83 atoms): 915 to 1,388 s each on 32 vCPUs (AMD EPYC).", "basin hopping on the learned potentials PET-MAD-XS and PET-MAD-S (1.6), 2 runs (84 atoms): 1,427 to 2,716 s each on 16 vCPUs (AMD EPYC, Intel Xeon).", "random changes to structures, with no calculation: 6 s on 4 vCPUs (Intel Xeon).", "relaxations with a learned potential, and not DFT, 2 runs (84 atoms): 4 to 17 s each on one shared H100.", "r²SCAN+rVV10 relaxations of a coverage's candidates in our DFT code, with other functionals' single points (84 atoms): 4,641 s on 32 vCPUs (AMD EPYC)."]}